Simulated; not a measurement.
{"material": "amorphous SiO₂/largely crystalline HfO₂ with an oxide layer of 50% Be and 50% Ge", "family": "dipole layers between amorphous silica and largely crystalline hafnia", "design": {"dopant": "Be", "codopant": "Ge", "share": 50}, "added_cations_1e14_per_cm2": {"Be": 3.63, "Ge": 3.63}, "method": "Learned potentials made this structure. NEP89 quenched the two films, and PET-MAD relaxed them, and then, with every mass set to 25 u, melted the middle of the stack at 5000 K, held it at 3200 K for 4.5 ps, cooled it to 1400 K in 9 ps and then to 100 K, and relaxed it. r²SCAN at 500 eV (PAW, Γ point, dipole correction) then relaxed it for up to 12 steps, towards 0.12 eV/Å. Atoms tagged 0 stayed where the potentials put them, and those tagged 2 moved as one body. The undoped stacks' and crystalline oxides' values were calculated beforehand in the DFT code, with the same PAW files. A threshold shift is the vacuum step of a blank, which is the same stack with a layer of HfO₂, less this stack's.", "check_against_measurements": "This method missed its check: for six elements, differences between mean shifts were 0.32 V off, where 0.25 was allowed and predicting no change gives 0.44. That supports a large change's direction, and not its size. The other quantities are unchecked. No measured shift was compared for Be. No measured shift was compared for Ge.", "limits": "There is no silicon channel, gate metal or fixed charge, and the layer was put at the interface by hand. The potentials have no explicit long-range electrostatics. PET-MAD's energies favour large dipoles more than r²SCAN's do, so it probably exaggerates differences between layers. The slab's free faces can set its gap. The melt's height is fixed by an assumed volume for each oxide, which the added thickness mostly repeats.", "note": "This is one small glass. Its step scatters from glass to glass by 0.6 to 1.2 V, depending on the layer, so only the mean of many is a prediction. A state's shares are as the DFT code divides it among the atoms, and another division would give other shares.", "zero_of_the_shifts": "The blank only adds HfO₂ to HfO₂, which should shift nothing, yet its vacuum step lies 0.26 ± 0.05 V from that of the stack with no layer, for an unknown cause. So the zero of these shifts is unsure by about that much, and those from the blank were mostly more negative than the measured ones.", "threshold_shift_of_all_cells_V": {"mean": 0.158, "standard_error": 0.072, "cells": 126, "mean_from_the_stack_with_no_layer": 0.423}, "r2SCAN": {"vacuum_step_hafnia_less_silica_eV": -1.406, "slab_gap_eV": 3.121, "highest_filled_state_shares": {"Si": 0.03, "O": 0.94, "Hf": 0.01, "Ge": 0.0, "Be": 0.02}, "lowest_empty_state_shares": {"Si": 0.01, "O": 0.55, "Hf": 0.25, "Ge": 0.17, "Be": 0.01}, "threshold_shift_V": 1.01, "largest_force_left_eV_per_angstrom": 0.045, "dopants": {"Be": {"effective_coordination_number": 3.5, "oxygen_bond_angstrom": 1.616, "share_of_its_oxygens_on_Si": 0.46, "share_of_its_oxygens_on_Hf": 0.69}, "Ge": {"effective_coordination_number": 4.15, "oxygen_bond_angstrom": 1.789, "share_of_its_oxygens_on_Si": 0.53, "share_of_its_oxygens_on_Hf": 0.53}}, "Si_O_Si_bridges": 38, "oxygens_on_one_Si": 21, "O_O_bonds": 0}, "structure_from_the_learned_potentials": {"cell_angstrom": [10.5, 10.5, 29.0], "elements": "Si O O Si Si Si Si O O Si Si O Si O O O O O O Si O O Si O O O O Si O Si O Si O O O O O O Si O O O Si O Si O Si Si O Si O Si Si O O Si O O O O O O O Si O Si O O O O O O O O O O Hf O O O O O O Hf Hf O Hf Hf Hf Hf O Hf O O Hf Hf Hf O O O O O O Hf Hf O O O O O O O Hf O O Hf O O O O O Hf O Hf O O O O O O O Hf O Hf O Hf Hf O O O Hf O Hf Hf O O O O O Ge O O Be O Be Be O Ge O O Ge O Be Ge", "tags": "11100111110010101000110110011010100010101011100001110010100110110111010111121121121111111211121121112122112111212211122121112212122112112111221111111111111111111111", "positions_angstrom": [[0.656, 7.773, 16.667], [4.157, 4.141, 10.558], [3.891, 7.492, 10.998], [3.596, 3.694, 6.404], [5.059, 10.08, 8.224], [7.341, 4.182, 13.749], [0.773, 5.566, 14.92], [1.475, 0.274, 13.847], [5.307, 4.288, 17.399], [7.081, 7.264, 13.375], [6.963, 6.134, 7.991], [6.933, 4.547, 8.282], [9.511, 10.062, 10.933], [4.485, 0.013, 5.013], [6.185, 4.336, 12.663], [4.47, 0.942, 7.527], [9.65, 7.911, 17.227], [0.477, 1.61, 7.67], [4.698, 9.013, 7.076], [1.615, 8.083, 6.862], [0.502, 7.148, 15.169], [10.318, 5.9, 9.106], [4.222, 6.594, 6.356], [10.395, 4.191, 11.027], [7.665, 3.139, 10.707], [10.227, 4.294, 7.013], [6.672, 10.283, 8.39], [4.427, 8.991, 10.916], [3.339, 1.746, 9.942], [5.058, 1.201, 6.01], [3.492, 5.678, 12.844], [3.952, 9.093, 5.612], [9.996, 0.116, 9.497], [4.401, 7.62, 5.076], [2.312, 8.982, 5.653], [0.42, 6.954, 6.79], [2.882, 2.126, 12.487], [8.428, 6.353, 7.288], [4.17, 3.001, 9.388], [5.656, 6.439, 7.099], [0.343, 9.815, 11.826], [4.059, 3.789, 7.951], [1.596, 1.798, 13.394], [0.226, 2.494, 12.936], [7.103, 3.176, 9.156], [4.502, 2.638, 5.56], [7.608, 0.792, 7.491], [0.862, 3.185, 7.488], [8.03, 2.126, 8.362], [7.254, 7.945, 10.63], [3.087, 8.913, 14.261], [0.81, 4.916, 9.92], [9.959, 5.845, 7.529], [2.048, 3.235, 6.387], [8.662, 8.706, 10.583], [10.395, 0.1, 7.924], [6.899, 7.116, 9.294], [1.39, 3.783, 8.914], [3.802, 5.15, 5.755], [4.209, 9.634, 9.475], [1.931, 2.515, 14.872], [8.996, 0.065, 7.062], [0.638, 5.103, 13.39], [2.744, 6.629, 11.745], [0.916, 9.347, 7.663], [10.245, 4.008, 12.591], [5.699, 2.437, 9.276], [6.045, 8.98, 11.076], [6.688, 1.162, 6.175], [1.949, 5.764, 10.654], [2.917, 7.122, 7.271], [7.345, 6.871, 11.855], [6.629, 8.316, 19.94], [3.866, 7.594, 20.715], [1.487, 9.119, 16.812], [6.706, 0.284, 23.987], [6.279, 5.612, 16.204], [7.05, 7.765, 16.35], [8.636, 6.061, 22.347], [9.13, 2.11, 19.184], [2.326, 5.302, 15.267], [9.9, 4.02, 21.605], [1.596, 8.385, 19.567], [9.044, 0.568, 17.742], [6.925, 1.636, 15.424], [9.988, 5.477, 19.028], [1.724, 10.14, 18.57], [5.635, 5.043, 19.418], [0.072, 2.394, 20.59], [5.234, 5.861, 22.856], [1.32, 3.615, 19.408], [5.628, 2.219, 20.94], [4.458, 8.6, 17.81], [3.547, 9.452, 22.815], [4.628, 8.537, 15.241], [10.26, 5.94, 21.007], [7.573, 7.639, 21.64], [3.616, 5.46, 19.168], [2.596, 3.372, 17.004], [7.404, 2.284, 13.522], [6.618, 4.862, 23.83], [0.415, 1.21, 17.14], [0.338, 7.562, 22.111], [5.466, 9.903, 22.796], [5.519, 9.799, 19.165], [10.095, 9.962, 19.067], [7.38, 2.727, 21.897], [6.291, 5.995, 21.075], [9.104, 7.625, 20.166], [3.634, 10.278, 19.899], [1.958, 2.524, 21.731], [4.178, 3.021, 19.664], [2.71, 0.596, 21.559], [6.032, 7.931, 22.967], [7.215, 5.913, 14.308], [8.03, 7.815, 18.364], [7.472, 9.77, 18.096], [6.352, 0.316, 21.179], [4.592, 4.148, 21.833], [6.824, 3.49, 19.553], [3.48, 6.592, 23.358], [2.81, 4.072, 20.819], [1.594, 6.666, 17.545], [3.193, 7.395, 18.9], [8.515, 9.318, 22.258], [9.859, 0.852, 21.702], [3.046, 0.838, 17.341], [8.871, 2.448, 23.936], [8.211, 8.357, 13.894], [1.807, 5.687, 21.324], [4.427, 1.338, 22.383], [0.877, 4.817, 17.865], [7.728, 2.098, 17.23], [8.148, 0.976, 22.817], [5.679, 1.252, 18.842], [10.18, 9.316, 21.057], [8.272, 4.103, 23.032], [6.874, 6.107, 18.174], [1.427, 1.025, 19.915], [4.602, 6.492, 15.567], [2.43, 7.719, 22.114], [1.425, 9.651, 21.863], [4.513, 2.448, 17.675], [4.379, 3.702, 12.456], [1.709, 7.678, 12.419], [8.348, 0.556, 11.61], [6.134, 10.07, 15.238], [7.057, 3.829, 15.35], [5.344, 1.726, 11.926], [7.655, 9.128, 15.35], [10.49, 4.683, 16.065], [8.806, 4.326, 13.152], [3.699, 5.561, 14.461], [4.172, 4.011, 14.531], [7.816, 2.744, 18.666], [2.894, 3.836, 15.369], [3.42, 10.012, 11.803], [1.893, 9.382, 12.805], [5.652, 7.942, 13.668], [8.585, 0.08, 15.733], [7.129, 1.823, 11.776], [5.102, 1.851, 15.919], [3.664, 1.185, 11.331], [1.865, 1.802, 16.481]]}, "structure_after_r2SCAN": {"cell_angstrom": [10.5, 10.5, 29.0], "elements": "Si O O Si Si Si Si O O Si Si O Si O O O O O O Si O O Si O O O O Si O Si O Si O O O O O O Si O O O Si O Si O Si Si O Si O Si Si O O Si O O O O O O O Si O Si O O O O O O O O O O Hf O O O O O O Hf Hf O Hf Hf Hf Hf O Hf O O Hf Hf Hf O O O O O O Hf Hf O O O O O O O Hf O O Hf O O O O O Hf O Hf O O O O O O O Hf O Hf O Hf Hf O O O Hf O Hf Hf O O O O O Ge O O Be O Be Be O Ge O O Ge O Be Ge", "tags": "11100111110010101000110110011010100010101011100001110010100110110111010111121121121111111211121121112122112111212211122121112212122112112111221111111111111111111111", "positions_angstrom": [[0.541, 7.743, 16.745], [4.178, 4.147, 10.575], [3.891, 7.482, 11.041], [3.596, 3.694, 6.404], [5.059, 10.08, 8.224], [7.329, 4.123, 13.79], [0.761, 5.525, 15.025], [1.488, 0.242, 13.866], [5.229, 4.244, 17.457], [7.116, 7.204, 13.406], [6.963, 6.134, 7.991], [6.933, 4.547, 8.282], [9.511, 10.066, 10.933], [4.485, 0.013, 5.013], [6.167, 4.325, 12.716], [4.47, 0.942, 7.527], [9.529, 7.807, 17.307], [0.477, 1.61, 7.67], [4.698, 9.013, 7.076], [1.615, 8.083, 6.862], [0.447, 7.102, 15.253], [10.302, 5.874, 9.116], [4.222, 6.594, 6.356], [10.435, 4.19, 11.087], [7.651, 3.136, 10.718], [10.227, 4.294, 7.013], [6.672, 10.283, 8.39], [4.44, 8.976, 10.934], [3.346, 1.762, 9.976], [5.058, 1.201, 6.01], [3.442, 5.658, 12.88], [3.952, 9.093, 5.612], [9.992, 0.111, 9.495], [4.401, 7.62, 5.076], [2.312, 8.982, 5.653], [0.42, 6.954, 6.79], [2.89, 2.124, 12.542], [8.428, 6.353, 7.288], [4.174, 3.01, 9.395], [5.656, 6.439, 7.099], [0.346, 9.838, 11.827], [4.059, 3.789, 7.951], [1.61, 1.772, 13.451], [0.241, 2.475, 13.0], [7.101, 3.176, 9.158], [4.502, 2.638, 5.56], [7.608, 0.792, 7.491], [0.862, 3.185, 7.488], [8.03, 2.126, 8.362], [7.273, 7.919, 10.654], [3.077, 8.86, 14.243], [0.806, 4.905, 9.934], [9.959, 5.845, 7.529], [2.048, 3.235, 6.387], [8.671, 8.698, 10.608], [10.395, 0.1, 7.924], [6.912, 7.097, 9.313], [1.39, 3.783, 8.914], [3.802, 5.15, 5.755], [4.241, 9.62, 9.492], [1.928, 2.469, 14.949], [8.996, 0.065, 7.062], [0.612, 5.061, 13.498], [2.726, 6.621, 11.763], [0.916, 9.347, 7.663], [10.252, 3.983, 12.647], [5.698, 2.438, 9.278], [6.058, 8.941, 11.113], [6.688, 1.162, 6.175], [1.954, 5.758, 10.653], [2.917, 7.122, 7.271], [7.404, 6.842, 11.882], [6.513, 8.259, 20.043], [3.725, 7.515, 20.828], [1.29, 9.141, 16.881], [6.568, 0.207, 24.095], [6.222, 5.558, 16.245], [6.957, 7.756, 16.405], [8.498, 5.983, 22.455], [8.949, 2.03, 19.326], [2.322, 5.282, 15.349], [9.762, 3.943, 21.714], [1.488, 8.378, 19.649], [8.934, 0.54, 17.846], [6.878, 1.603, 15.475], [9.994, 5.412, 19.136], [1.615, 10.12, 18.641], [5.514, 5.012, 19.47], [-0.069, 2.325, 20.69], [5.096, 5.783, 22.965], [1.232, 3.482, 19.494], [5.486, 2.174, 21.052], [4.339, 8.573, 17.975], [3.409, 9.374, 22.923], [4.63, 8.488, 15.191], [10.128, 5.869, 21.121], [7.435, 7.561, 21.749], [3.445, 5.406, 19.224], [2.559, 3.352, 17.078], [7.362, 2.254, 13.554], [6.481, 4.784, 23.939], [0.312, 1.242, 17.269], [0.201, 7.484, 22.219], [5.328, 9.826, 22.905], [5.429, 9.77, 19.298], [9.934, 9.884, 19.149], [7.242, 2.65, 22.006], [6.133, 5.935, 21.167], [8.969, 7.538, 20.268], [3.528, 10.265, 20.013], [1.82, 2.446, 21.84], [4.08, 3.008, 19.74], [2.573, 0.518, 21.668], [5.894, 7.854, 23.075], [7.227, 5.864, 14.365], [7.909, 7.792, 18.449], [7.338, 9.74, 18.186], [6.214, 0.239, 21.288], [4.454, 4.07, 21.942], [6.703, 3.476, 19.659], [3.342, 6.514, 23.467], [2.677, 3.989, 20.921], [1.52, 6.678, 17.622], [3.075, 7.366, 18.999], [8.377, 9.24, 22.366], [9.721, 0.775, 21.81], [2.938, 0.831, 17.444], [8.733, 2.37, 24.044], [8.215, 8.309, 13.966], [1.669, 5.609, 21.433], [4.289, 1.26, 22.492], [0.911, 4.79, 17.985], [7.606, 2.066, 17.316], [8.01, 0.899, 22.926], [5.598, 1.226, 18.977], [10.054, 9.254, 21.152], [8.135, 4.026, 23.14], [6.76, 6.084, 18.239], [1.248, 0.906, 20.053], [4.582, 6.458, 15.579], [2.292, 7.642, 22.223], [1.287, 9.573, 21.971], [4.451, 2.394, 17.757], [4.36, 3.706, 12.472], [1.677, 7.669, 12.416], [8.345, 0.561, 11.61], [6.103, 10.036, 15.209], [7.023, 3.779, 15.396], [5.335, 1.713, 11.935], [7.612, 9.087, 15.395], [10.512, 4.64, 16.199], [8.794, 4.265, 13.184], [3.67, 5.529, 14.495], [4.156, 3.988, 14.581], [7.66, 2.681, 18.767], [2.889, 3.807, 15.434], [3.437, 10.008, 11.814], [1.894, 9.374, 12.789], [5.67, 7.868, 13.661], [8.524, 0.037, 15.837], [7.118, 1.815, 11.782], [5.064, 1.77, 16.019], [3.698, 1.191, 11.356], [1.764, 1.808, 16.572]]}, "run_times": ["melt and quench of 2 cells with the learned potential PET-MAD, 64 runs (164 atoms): 3,076 to 6,267 s each on 4 vCPUs (AMD EPYC).", "r²SCAN relaxation, 128 runs (164 atoms): 103 to 547 s each on 16 vCPUs (AMD EPYC, Intel Xeon).", "HSE06 single point, 4 runs (164 atoms): 415 to 1,285 s each on 16 vCPUs (AMD EPYC, Intel Xeon)."]}